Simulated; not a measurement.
{"subject": "Si₃Ge with Bi on 0.694% of the Si sites (2.5×10²⁰ cm⁻³)", "series": ["Dopants on 0.694% of the Si sites of Si₃Ge (2.5×10²⁰ cm⁻³)", "Bi on Si in Si₃Ge"], "host": {"name": "Si₃Ge", "space_group": "P-4m2", "conventional_vectors_ang": {"a": [0.0, -3.886, 0.0], "b": [3.886, 0.0, 0.0], "c": [0.0, 0.0, 5.493]}, "about": "Its lattice was relaxed beforehand in our DFT code, with r²SCAN. It's an ordered model of an alloy whose real crystals are usually disordered.", "conduction_edge_at": "M", "valence_edge_at": "Γ"}, "cell": {"about": "One neutral dopant in a periodic cell with the undoped lattice, so the dopants form an ordered array, all of them substitutional, with no pairs, clusters or compensating defects. It doesn't show whether so much can be dissolved, or how much of it would be active in a real sample. In particular, one neutral dopant can't form a negative DX centre by taking another's electron.", "formula": "Ge48Si143Bi", "nearest_dopants_apart_ang": 15.5, "vectors_ang": [[15.542, 0.0, 0.0], [0.0, 15.542, 0.0], [0.0, 0.0, 16.478]]}, "structure": {"method": "r²SCAN in VASP 6.6.1 (our patched build), on a k-mesh of 3×3×3, through Γ, with our own optimiser. PBEsol first relaxed 12 starts with no symmetry in a cell of 64 atoms: the dopant on each of the 2 distinct sites, and on the best one or two, with its neighbours moved out or in, with a bond broken in either of two ways, and shaken. r²SCAN then relaxed the lowest few there, each with the symmetry that it nearly had, and the best once more with no symmetry and a bond stretched. The lowest, and up to three others that might be lower at this concentration, were then relaxed in this cell. A form with less symmetry is taken only if it's lower by about 0.03 eV. In r²SCAN, a dopant whose valence differs from the replaced atom's began with a moment, and unless one is given lost it, or was lower without it. A hybrid's own relaxation, which wasn't run, might trap a carrier that this leaves free.", "site": "Si 2g, beside 2 Si and 2 Ge", "point_group": "mm2", "keeps_the_site's_symmetry": true, "dopant's_move_ang": 0.01, "bonds_ang": ["Si 2.631", "Si 2.631", "Ge 2.671", "Ge 2.671"], "the_replaced_atom's_bonds_ang": ["Si 2.362", "Si 2.362", "Ge 2.396", "Ge 2.396"], "atoms_near_the_dopant_ang": ["Bi 0.000 0.000 0.000", "Si 2.155 0.000 1.510", "Si -2.155 0.000 1.510", "Ge 0.000 -2.170 -1.558", "Ge 0.000 2.170 -1.558", "Si 1.968 1.979 2.748", "Si -1.968 1.979 2.748", "Si 1.968 -1.979 2.748", "Si -1.968 -1.979 2.748", "Si 0.000 3.940 0.031", "Si 0.000 -3.940 0.031", "Si 3.944 0.000 0.005", "Si -3.944 0.000 0.005", "Si 1.989 -1.965 -2.845", "Si 1.989 1.965 -2.845", "Si -1.989 -1.965 -2.845", "Si -1.989 1.965 -2.845"], "other_forms": [{"energy_over_it_eV": 0.13, "site": "Si 1c, beside 4 Si", "point_group": "-42m", "keeps_the_site's_symmetry": true, "dopant's_move_ang": 0.0, "bonds_ang": ["Si 2.630", "Si 2.630", "Si 2.630", "Si 2.630"]}], "notes": ["Another site or form lies close, and the other methods might prefer it."]}, "lattice_strain": {"no_result": "It's left out, as this cell's k-mesh is too coarse. "}, "bands": {"method": "Each method is a self-consistent run in VASP 6.6.1 (our patched build) on the structure above, with a Gaussian smearing of 0.08 eV and no spin–orbit coupling. Our own script unfolds its orbitals by projecting them on the host's Bloch states. A doped cell's band edge is where most of the weight of the host's edge state has gone, so the dopant's own states may lie in the gap beyond it. Where the dopant splits degenerate states, an edge or valley is the mean of those that fold onto one k-point of the cell. Changes are from the same cell with no dopant, and an edge's own shift is against the mean potential at the cores of the host's atoms beyond the dopant's neighbours. A share on an atom is that of the weight within all the atoms' spheres. Carriers count as free where over half of their orbital (or 35%, if that gives a whole number of them) lies on the host's few states nearest the edge, or nearly all on its nearest dozen, and the edge itself holds some. Two filled orbitals that share one such state evenly count as one. The plane waves reach 330 eV, with the PAW files Bi_d_GW, Ge_GW and Si_GW. The undoped host's Fermi surface for that many carriers comes from fine k-meshes of its primitive cell, in the same method, at 0 K, and gives the rigid bands' values. The unfolded band's shift and slope at 2 pairs of k-points then give the values with the dopant, and those with the same carriers in a uniform background in its place. Those points lie away from the array's Bragg planes, on HSE06's surface for the nearest of 0.5, 1, 2 or 3 carriers in the cell. An ordered array also slows an orbital just by mixing in the host's states that it folds nearby, as a random alloy wouldn't. So the slope is divided by that which the same mixture of up to 14 of the nearest would have in the rigid bands. The Fermi level and the edges keep the array's repulsion between those states, except among nearly level ones, whose mean is taken. The optical mass is ne²/ε₀ωp², with ωp unscreened, so a measured plasma edge lies lower by about √ε∞. It has no enhancement by phonons. None of these functionals has the carriers' dynamical screening, which narrows a real doped crystal's gap, and only the hybrid has part of their exchange. The array folds host states near the conduction edge onto each other, and the dopant's self-consistent potential mixes them. The scattering potential is the root-mean-square matrix element between those that first become nearly level, about 0.18 eV from the edge and 0.38 Å⁻¹ apart, times the cell's volume. Where a second band is nearly level at the same wavevector, the mean includes the element with it too, which may be zero by symmetry. In the Born approximation the rate of scattering between them goes as its square. It isn't a mobility, and says nothing of scattering between other states. It's left out where the dopant mixes them strongly with further levels.", "known_error": "The masses missed our check against measured plasma energies: for 10 pairs of host and dopant, HSE06's median error was 32%, and the meta-GGAs' 19 to 34%. In HSE06, Mo in In₂O₃ got no mass, and counts as a miss. P in Ge was within 1%, Sn in In₂O₃ about 10% too light, C in GaAs 45% too heavy, and Nb in SrTiO₃ 65% too light. Two labs' masses for Al in ZnO themselves differ by a factor of 1.8. The rise of the absorption edge, or of the Fermi level over the valence edge, missed our check: for 10 donors in oxides and GaN, HSE06's was always above the measured one, by a median of 0.24 eV, or 82%, and the meta-GGAs' by 0.23 to 0.29 eV. It had the right order in 39 of the 41 pairs of one lab's samples that differ by over 0.05 eV. The gap's narrowing by carriers missed our check: for Si in β-Ga₂O₃ and Zn in GaAs, HSE06 gave only about 12% of that inferred from measurements, and the meta-GGAs about 5%. In our tests on F in ZnO and Al in Si, a cutoff of 620 eV with finer grids moved the meta-GGAs' change of gap, Fermi level and mass by at most 1%. For Al in 54 atoms of Si, a finer k-mesh moved HSE06's by 3%, 1% and under 1%. The array's shape matters. For 147 dopants in two shapes of cell, scaled to one concentration, r²SCAN's change of gap differed by a median of 0.012 eV (28% of it), and for one in ten by over 0.04 eV, or more than its own size. Between two shapes of cell, for 120 donors and acceptors in r²SCAN, the dopant's effect on the Fermi level differed by a median of 0.006 eV (2% of its depth), and for one in ten by over 0.04 eV (9%). Its effect on the mass differed by under 4% of the mass for nine in ten. ", "r²SCAN, a meta-GGA": {"k_mesh": "3×3×3, through Γ", "spin": "It was run without spin.", "outcome": "Each dopant gives 1 free electron to the host's conduction band, or 2.5×10²⁰ cm⁻³.", "undoped_gap_eV": 0.553, "gap_change_eV": -0.009, "conduction_edge": {"shift_eV": -0.019, "weight_kept_percent": 99, "on_the_dopant_percent": 0.7}, "valence_edge": {"shift_eV": -0.01, "weight_kept_percent": 99, "on_the_dopant_percent": 0.7}, "next_valleys": [{"band": "conduction", "at": "0.33 of the way from Γ to Z", "from_the_edge_when_undoped_eV": 0.189, "change_eV": -0.017}], "free_electrons": {"with_the_dopant": {"fermi_level_above_the_conduction_edge_eV": 0.248, "fermi_level_above_the_valence_edge_eV": 0.792, "optical_mass_in_electron_masses": 0.438, "unscreened_plasma_energy_eV": 0.889}, "undoped_in_a_uniform_background": {"gap_change_eV": 0.0, "fermi_level_above_the_conduction_edge_eV": 0.252, "optical_mass_in_electron_masses": 0.434, "unscreened_plasma_energy_eV": 0.893}, "undoped_with_rigid_bands": {"fermi_level_above_the_conduction_edge_eV": 0.253, "optical_mass_in_electron_masses": 0.434, "optical_mass_by_axis": {"across c": 0.519, "along c": 0.327}, "unscreened_plasma_energy_eV": 0.893, "states_at_the_fermi_level_per_eV_cm3": 2.5e+21}, "rigid_bands'_change_with_spin_orbit_coupling": {"fermi_level's_depth_eV": 0.0, "optical_mass_percent": 0}}, "band_at_the_fermi_surface": {"slope_over_the_undoped_band's": 0.99, "at_each_pair_of_k_points": [1.01, 0.98], "with_only_the_seven_nearest_put_down_to_the_array": 0.99, "with_the_array's_own_slowing": 0.98, "weight_kept_percent": 96, "on_the_dopant_percent": 1.7, "mostly_in_its_shell": "s", "on_the_replaced_atom_when_undoped_percent": 0.5}, "scattering_potential_for_electrons_eV_ang3": 80.0}, "TASK, a meta-GGA made for band gaps": {"k_mesh": "3×3×3, through Γ", "spin": "It was run without spin.", "outcome": "Each dopant gives 1 free electron to the host's conduction band, or 2.5×10²⁰ cm⁻³.", "undoped_gap_eV": 0.756, "gap_change_eV": -0.018, "conduction_edge": {"shift_eV": -0.028, "weight_kept_percent": 99, "on_the_dopant_percent": 0.7}, "valence_edge": {"shift_eV": -0.011, "weight_kept_percent": 99, "on_the_dopant_percent": 0.8}, "next_valleys": [{"band": "conduction", "at": "0.33 of the way from Γ to Z", "from_the_edge_when_undoped_eV": 0.254, "change_eV": -0.019}], "free_electrons": {"with_the_dopant": {"fermi_level_above_the_conduction_edge_eV": 0.292, "fermi_level_above_the_valence_edge_eV": 1.031, "optical_mass_in_electron_masses": 0.456, "unscreened_plasma_energy_eV": 0.872}, "undoped_in_a_uniform_background": {"gap_change_eV": -0.01, "fermi_level_above_the_conduction_edge_eV": 0.299, "optical_mass_in_electron_masses": 0.445, "unscreened_plasma_energy_eV": 0.882}, "undoped_with_rigid_bands": {"fermi_level_above_the_conduction_edge_eV": 0.297, "optical_mass_in_electron_masses": 0.447, "optical_mass_by_axis": {"across c": 0.557, "along c": 0.321}, "unscreened_plasma_energy_eV": 0.88, "states_at_the_fermi_level_per_eV_cm3": 2.2e+21}}, "band_at_the_fermi_surface": {"slope_over_the_undoped_band's": 0.98, "at_each_pair_of_k_points": [1.0, 0.97], "with_only_the_seven_nearest_put_down_to_the_array": 0.98, "with_the_array's_own_slowing": 0.97, "weight_kept_percent": 95, "on_the_dopant_percent": 1.8, "mostly_in_its_shell": "s", "on_the_replaced_atom_when_undoped_percent": 0.5}, "scattering_potential_for_electrons_eV_ang3": 130.0}, "LAK, a meta-GGA made for gaps and bonding": {"k_mesh": "3×3×3, through Γ", "spin": "It was run without spin.", "outcome": "Each dopant gives 1 free electron to the host's conduction band, or 2.5×10²⁰ cm⁻³.", "undoped_gap_eV": 0.929, "gap_change_eV": -0.011, "conduction_edge": {"shift_eV": -0.02, "weight_kept_percent": 99, "on_the_dopant_percent": 0.8}, "valence_edge": {"shift_eV": -0.008, "weight_kept_percent": 99, "on_the_dopant_percent": 0.8}, "next_valleys": [{"band": "conduction", "at": "0.33 of the way from Γ to Z", "from_the_edge_when_undoped_eV": 0.156, "change_eV": -0.023}], "free_electrons": {"with_the_dopant": {"fermi_level_above_the_conduction_edge_eV": 0.217, "fermi_level_above_the_valence_edge_eV": 1.134, "optical_mass_in_electron_masses": 0.461, "unscreened_plasma_energy_eV": 0.867}, "undoped_in_a_uniform_background": {"gap_change_eV": 0.002, "fermi_level_above_the_conduction_edge_eV": 0.225, "optical_mass_in_electron_masses": 0.449, "unscreened_plasma_energy_eV": 0.878}, "undoped_with_rigid_bands": {"fermi_level_above_the_conduction_edge_eV": 0.226, "optical_mass_in_electron_masses": 0.448, "optical_mass_by_axis": {"across c": 0.513, "along c": 0.358}, "unscreened_plasma_energy_eV": 0.879, "states_at_the_fermi_level_per_eV_cm3": 2.7e+21}}, "band_at_the_fermi_surface": {"slope_over_the_undoped_band's": 0.97, "at_each_pair_of_k_points": [1.0, 0.96], "with_only_the_seven_nearest_put_down_to_the_array": 0.97, "with_the_array's_own_slowing": 0.95, "weight_kept_percent": 90, "on_the_dopant_percent": 2.9, "mostly_in_its_shell": "s", "on_the_replaced_atom_when_undoped_percent": 0.5}, "scattering_potential_for_electrons_eV_ang3": 110.0}, "no_result": {"HSE06": "It wasn't run in this cell."}, "agreement": "The methods agree on the number of free carriers. At the undoped lattice the gap changes by no more than 0.01 eV in r²SCAN, and narrows in TASK and LAK. Against the rigid bands', the optical mass changes by no more than 8% in r²SCAN, TASK and LAK."}, "run_times": ["PBEsol relaxation of a doped cell in VASP, 12 runs (64 atoms): 245 to 478 s each on 8 vCPUs (AMD EPYC, Intel Xeon).", "r²SCAN relaxation of a doped cell in VASP, 4 runs (64 to 192 atoms): 1,061 to 5,082 s each on 32 vCPUs (AMD EPYC, Intel Xeon).", "r²SCAN relaxation of a doped cell in VASP (64 atoms): 567 s on 16 vCPUs (Intel Xeon).", "r²SCAN bands of the doped cell in VASP (192 atoms): 2,549 s on 32 vCPUs (AMD EPYC).", "r²SCAN bands of the undoped cell in VASP (192 atoms): 1,219 s on 32 vCPUs (AMD EPYC).", "r²SCAN bands of the undoped cell with carriers in a uniform background in VASP (192 atoms): 1,813 s on 32 vCPUs (Intel Xeon).", "TASK bands of the doped cell in VASP (192 atoms): 2,648 s on 32 vCPUs (AMD EPYC).", "TASK bands of the undoped cell in VASP (192 atoms): 1,867 s on 32 vCPUs (Intel Xeon).", "TASK bands of the undoped cell with carriers in a uniform background in VASP (192 atoms): 1,649 s on 32 vCPUs (AMD EPYC).", "LAK bands of the doped cell in VASP (192 atoms): 2,044 s on 32 vCPUs (AMD EPYC).", "LAK bands of the undoped cell in VASP (192 atoms): 1,944 s on 32 vCPUs (AMD EPYC).", "LAK bands of the undoped cell with carriers in a uniform background in VASP (192 atoms): 1,388 s on 32 vCPUs (Intel Xeon).", "r²SCAN stress of the doped cell in VASP (192 atoms): 5,721 s on 32 vCPUs (Intel Xeon).", "r²SCAN stress of the undoped cell in VASP (192 atoms): 2,603 s on 32 vCPUs (AMD EPYC)."]}